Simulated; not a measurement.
{"formula": "NiMoO4", "space_group": "P2/c", "property": "effective masses", "method": {"name": "r²SCAN+U without spin–orbit coupling or phonons, as the bare bands' conductivity masses, averaged over each edge's carriers at 300 K", "program": "The DFT code and BoltzTraP2 26.3.1"}, "notes": ["A carrier's mass is the harmonic mean over directions.", "The distance to the next band is the least at one k-point, among the states within 0.1 eV of the edge.", "The moments are held in their order, which a real crystal may have lost at 300 K. Another order, even of nearly the same energy, can halve or double a heavy mass.", "These masses can depend strongly on the U, and with the same U two codes differed by a quarter in one of our tests. Real carriers in such a crystal may hop as small polarons, which are left out.", "The remaining notes are on the crystal's structure and ground state.", "In our tests on oxides of divalent Mn or Ni, the gap in r²SCAN with a U was mostly too narrow, by up to 1.8 eV.", "r²SCAN+U can choose the wrong magnetic order, or give one to a crystal that really has none."], "caution": "Some of these results are doubtful; see the notes after them.", "structure": {"cell": {"a": 4.603, "b": 5.687, "c": 4.871, "beta": 90.78}, "sites": [["Ni", "2e", 0, 0.161, 0.25], ["Mo", "2f", 0.5, 0.6862, 0.25], ["O", "4g", 0.2425, 0.1219, 0.9055], ["O", "4g", 0.2798, 0.3922, 0.4341]], "relaxed_in": "r²SCAN+U (U = 2.4 eV on Ni and 2.7 eV on Mo)", "starting_structure": "a calculated one from the Materials Project"}, "values": {"electron_mass_mₑ": 2.4, "electron_masses_by_direction_mₑ": {"along c": 1.8, "along b": 2.0, "along a": 4.4}, "electron_density_of_states_mass_mₑ": 3.2, "effective_density_of_conduction_states_at_300_K_per_cm3": 1.5e+20, "distance_to_the_next_conduction_band_of_its_spin_eV": 0.05, "hole_mass_mₑ": 4.1, "hole_masses_by_direction_mₑ": {"at 8° from the normal to the ab plane": 2.8, "at 8° from a": 4.1, "along b": 7.9}, "hole_density_of_states_mass_mₑ": 7.7, "effective_density_of_valence_states_at_300_K_per_cm3": 5.4e+20, "distance_to_the_next_valence_band_of_its_spin_eV": 0.0}, "ground_state": {"method": "r²SCAN+U", "program": "dft", "energy_above_hull_meV_per_atom": 0, "magnetic_order": "antiferromagnetic"}, "notes_on_the_results": {"notes": ["The magnetic cell is twice as large as the crystal's primitive cell. That folds the bands, so the next band can be the same one, brought from another wavevector."], "on_the_method": {"known_error": "We have no test on magnets or on bands as narrow as its holes', whose masses depend strongly on the functional and the U, and whose real carriers often hop as small polarons."}}, "run_times": {"this_property": ["r²SCAN+U single point with band energies, 6 runs (24 atoms, 150 k-points, spin-polarised): from 38 s (bands at 2 k-points) to 2.3 min (bands at 320 k-points) on 16 vCPUs, summing to 7.7 min.", "BoltzTraP2, band interpolation and Boltzmann transport (24 atoms, 18 bands, 551 irreducible k-points): 14 s on 4 vCPUs (AMD EPYC).", "Together these used 2.1 vCPU-hours."]}}